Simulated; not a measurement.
{"formula": "Na5Y4Si4O16F", "space_group": "I-4", "property": "phonon spectrum", "method": {"name": "harmonic phonons by finite displacements in r²SCAN", "program": "The DFT code for the forces and phonopy 4.13 for the interpolation, with our own scripts for the force constants and sums", "known_error": "In our tests of r²SCAN on insulators without moments, the highest optical frequency at Γ, without any longitudinal shift, was typically 1.3% from the measured one (91 crystals) and the entropy at 298 K 1.2% (62), with nine in ten within about 6 and 4%, but one soft polar mode was 30% too low."}, "notes": ["The force constants are from frozen waves at 4 distinct wavevectors, on a superlattice that is at least 10 Å across.", "The LO–TO splitting is from Born charges and ε∞ found by perturbation theory with r²SCAN.", "The optical frequencies at Γ are without the shift of the longitudinal modes.", "The sums over the modes are given whether or not the crystal survives to each temperature, and leave out anharmonicity and thermal expansion.", "An instability between the calculated wavevectors could be missed, as could a weak one to a uniform strain.", "The Debye temperature is that of a Debye spectrum with the same mean frequency, and can lie far from the usual one, which rests on the sound waves.", "The dispersion's lines are in the reciprocal axes of the conventional cell, and run from Γ up to the wave that doubles the primitive cell. A point with * is interpolated, which is least sure for the lowest branches, and can make a real mode imaginary. At ζ = 0 the longitudinal modes have their shift for that direction.", "Wavevectors q are in the reciprocal axes of the conventional cell. After ≡ comes the shortest equivalent one.", "The remaining notes are on the crystal's structure and ground state.", "The gap in r²SCAN is typically 20 to 30% too narrow, by our tests."], "values": {"has_imaginary_modes": false, "highest_frequency_cm-1": 1040, "optical_frequencies_at_gamma_cm-1": [89, 102, 102, 103, 111, 114, 114, 130, 136, 141, 141, 142, 145, 158, 164, 164, 168, 173, 178, 178, 179, 185, 185, 187, 206, 206, 206, 206, 222, 225, 225, 230, 232, 232, 235, 241, 250, 253, 253, 264, 269, 274, 284, 284, 286, 303, 303, 319, 320, 322, 322, 377, 385, 390, 390, 413, 417, 440, 440, 493, 496, 505, 505, 519, 523, 537, 537, 547, 567, 567, 568, 856, 860, 867, 867, 901, 901, 908, 910, 924, 931, 931, 931, 965, 965, 974, 977], "highest_longitudinal_frequency_at_gamma_cm-1": 1037, "frequencies_at_zone_boundary_cm-1": {"q = (1/2, 1/2, 0)": [60, 60, 80, 83, 96, 99, 107, 109, 115, 123, 123, 133, 137, 138, 139, 149, 153, 154, 157, 168, 169, 174, 180, 180, 187, 189, 190, 191, 197, 202, 203, 222, 227, 229, 231, 234, 236, 238, 251, 252, 262, 263, 271, 271, 276, 287, 294, 297, 302, 307, 309, 322, 346, 354, 377, 379, 390, 399, 414, 417, 435, 438, 492, 495, 514, 519, 521, 528, 540, 541, 561, 566, 571, 572, 857, 858, 869, 871, 898, 909, 910, 915, 925, 927, 933, 934, 965, 975, 989, 1009], "q = (0, 0, 1) ≡ (1, 0, 0)": [75, 81, 81, 84, 91, 97, 107, 116, 116, 118, 118, 120, 139, 147, 148, 148, 161, 161, 164, 167, 168, 175, 175, 184, 184, 184, 184, 194, 194, 210, 210, 214, 214, 217, 217, 224, 237, 248, 253, 253, 265, 268, 268, 271, 282, 284, 298, 299, 299, 302, 309, 335, 348, 348, 377, 385, 385, 403, 411, 411, 430, 435, 498, 498, 505, 515, 528, 528, 532, 544, 568, 568, 570, 573, 859, 859, 869, 869, 887, 908, 908, 915, 926, 926, 928, 936, 976, 976, 983, 1011], "q = (1/2, 0, 1/2)": [75, 92, 99, 103, 108, 112, 121, 122, 127, 131, 133, 136, 141, 148, 150, 156, 158, 161, 168, 173, 176, 181, 183, 185, 190, 196, 205, 207, 215, 217, 219, 228, 230, 233, 236, 240, 242, 252, 255, 266, 269, 275, 280, 286, 286, 289, 293, 298, 300, 303, 305, 309, 312, 315, 383, 385, 390, 397, 409, 419, 426, 439, 499, 501, 506, 507, 527, 536, 536, 544, 547, 556, 556, 567, 860, 861, 861, 863, 898, 900, 905, 908, 934, 935, 938, 946, 958, 983, 988, 1034]}, "dispersion_cm-1": {"(ζ, 0, 0)": {"ζ = 0": [0, 0, 0, 89, 102, 103, 103, 111, 114, 114, 130, 136, 141, 142, 142, 145, 158, 164, 168, 168, 173, 178, 179, 183, 185, 187, 190, 205, 206, 206, 207, 222, 225, 225, 230, 232, 235, 241, 242, 250, 253, 264, 265, 269, 274, 284, 286, 301, 303, 319, 320, 321, 322, 368, 377, 385, 390, 391, 413, 417, 440, 440, 493, 496, 505, 519, 523, 528, 537, 547, 560, 567, 568, 570, 856, 860, 867, 871, 901, 908, 911, 918, 924, 931, 931, 939, 965, 974, 977, 1013], "ζ = 1/2*": [49, 51, 85, 90, 95, 96, 101, 107, 114, 117, 124, 131, 137, 140, 149, 150, 151, 155, 164, 165, 171, 176, 179, 180, 183, 190, 190, 194, 195, 209, 212, 219, 220, 223, 231, 235, 236, 241, 242, 251, 260, 262, 270, 276, 278, 287, 291, 298, 304, 305, 307, 326, 339, 360, 376, 382, 388, 398, 412, 414, 434, 439, 495, 496, 506, 518, 523, 530, 538, 543, 563, 568, 570, 571, 857, 859, 869, 870, 895, 908, 909, 917, 924, 928, 930, 937, 969, 976, 982, 1012], "ζ = 1": [75, 81, 81, 84, 91, 97, 107, 116, 116, 118, 118, 120, 139, 147, 148, 148, 161, 161, 164, 167, 168, 175, 175, 184, 184, 184, 184, 194, 194, 210, 210, 214, 214, 217, 217, 224, 237, 248, 253, 253, 265, 268, 268, 271, 282, 284, 298, 299, 299, 302, 309, 335, 348, 348, 377, 385, 385, 403, 411, 411, 430, 435, 498, 498, 505, 515, 528, 528, 532, 544, 568, 568, 570, 573, 859, 859, 869, 869, 887, 908, 908, 915, 926, 926, 928, 936, 976, 976, 983, 1011]}, "(ζ, ζ, 0)": {"ζ = 0": [0, 0, 0, 89, 102, 103, 103, 111, 114, 114, 130, 136, 141, 142, 142, 145, 158, 164, 168, 168, 173, 178, 179, 183, 185, 187, 190, 205, 206, 206, 207, 222, 225, 225, 230, 232, 235, 241, 242, 250, 253, 264, 265, 269, 274, 284, 286, 301, 303, 319, 320, 321, 322, 368, 377, 385, 390, 391, 413, 417, 440, 440, 493, 496, 505, 519, 523, 528, 537, 547, 560, 567, 568, 570, 856, 860, 867, 871, 901, 908, 911, 918, 924, 931, 931, 939, 965, 974, 977, 1013], "ζ = 1/4*": [36, 37, 68, 88, 95, 99, 105, 107, 113, 118, 122, 131, 137, 147, 147, 150, 152, 162, 163, 167, 170, 178, 181, 183, 184, 186, 190, 191, 201, 204, 214, 222, 225, 229, 232, 233, 235, 237, 243, 249, 260, 262, 271, 273, 274, 285, 290, 300, 303, 308, 314, 323, 335, 363, 378, 380, 390, 395, 414, 416, 438, 439, 492, 496, 510, 519, 522, 528, 538, 545, 560, 566, 571, 571, 856, 859, 868, 871, 900, 908, 910, 917, 924, 929, 932, 937, 964, 976, 983, 1011], "ζ = 1/2": [60, 60, 80, 83, 96, 99, 107, 109, 115, 123, 123, 133, 137, 138, 139, 149, 153, 154, 157, 168, 169, 174, 180, 180, 187, 189, 190, 191, 197, 202, 203, 222, 227, 229, 231, 234, 236, 238, 251, 252, 262, 263, 271, 271, 276, 287, 294, 297, 302, 307, 309, 322, 346, 354, 377, 379, 390, 399, 414, 417, 435, 438, 492, 495, 514, 519, 521, 528, 540, 541, 561, 566, 571, 572, 857, 858, 869, 871, 898, 909, 910, 915, 925, 927, 933, 934, 965, 975, 989, 1009]}, "(0, 0, ζ)": {"ζ = 0": [0, 0, 0, 89, 102, 102, 111, 114, 114, 122, 132, 136, 141, 141, 142, 146, 158, 164, 164, 168, 173, 178, 178, 179, 185, 185, 190, 205, 205, 206, 222, 222, 225, 225, 232, 232, 234, 241, 250, 252, 253, 253, 264, 269, 279, 284, 284, 303, 303, 317, 320, 322, 322, 371, 382, 385, 390, 390, 413, 417, 440, 440, 496, 496, 505, 505, 519, 534, 537, 537, 547, 567, 567, 570, 856, 860, 867, 867, 901, 901, 908, 913, 924, 931, 931, 965, 965, 974, 977, 1037], "ζ = 1/2*": [90, 95, 95, 99, 109, 113, 113, 122, 128, 128, 128, 140, 144, 144, 147, 157, 160, 160, 164, 172, 180, 182, 182, 187, 187, 192, 203, 212, 216, 216, 223, 232, 232, 236, 238, 241, 241, 251, 253, 262, 269, 269, 282, 287, 287, 289, 296, 297, 297, 299, 306, 306, 310, 321, 382, 388, 388, 398, 409, 424, 424, 433, 502, 502, 504, 506, 527, 535, 535, 543, 550, 556, 556, 567, 860, 861, 861, 862, 898, 901, 901, 910, 933, 933, 938, 947, 961, 983, 983, 1036], "ζ = 1": [75, 81, 81, 84, 91, 97, 107, 116, 116, 118, 118, 120, 139, 147, 148, 148, 161, 161, 164, 167, 168, 175, 175, 184, 184, 184, 184, 194, 194, 210, 210, 214, 214, 217, 217, 224, 237, 248, 253, 253, 265, 268, 268, 271, 282, 284, 298, 299, 299, 302, 309, 335, 348, 348, 377, 385, 385, 403, 411, 411, 430, 435, 498, 498, 505, 515, 528, 528, 532, 544, 568, 568, 570, 573, 859, 859, 869, 869, 887, 908, 908, 915, 926, 926, 928, 936, 976, 976, 983, 1011]}}, "density_of_states": {"bin_width_cm-1": 100, "percent_of_modes": [4, 26, 24, 10, 6, 12, 0, 0, 6, 11, 1]}, "mean_frequency_cm-1": 392, "mean_frequency_by_element_cm-1": {"Na": 171, "Y": 195, "Si": 600, "O": 467, "F": 262}, "debye_temperature_of_the_mean_frequency_K": 753, "widest_gap_cm-1": 282, "branch_groups": [{"branches": 62, "range_cm-1": [0, 440], "kinetic_energy_percent": {"O": 45, "Na": 24, "Y": 19}}, {"branches": 12, "range_cm-1": [492, 574], "kinetic_energy_percent": {"O": 75, "Si": 22}}, {"branches": 4, "range_cm-1": [856, 871], "kinetic_energy_percent": {"O": 94}}, {"branches": 11, "range_cm-1": [887, 992], "kinetic_energy_percent": {"O": 59, "Si": 40}}, {"branches": 1, "range_cm-1": [1009, 1040], "kinetic_energy_percent": {"O": 59, "Si": 41}}], "zero_point_energy_meV_per_atom": 73.0, "vibrational_free_energy_meV_per_atom": {"50 K": 73, "100 K": 71, "200 K": 62, "298 K": 46, "600 K": -39, "1000 K": -207}, "vibrational_entropy_J_per_K_mol_atoms": {"50 K": 1.0, "100 K": 4.7, "200 K": 12.7, "298 K": 19.4, "600 K": 33.9, "1000 K": 45.8}, "isochoric_heat_capacity_J_per_K_mol_atoms": {"50 K": 2.7, "100 K": 8.3, "200 K": 14.9, "298 K": 18.4, "600 K": 22.6, "1000 K": 24.0}, "isochoric_specific_heat_at_298_K_J_per_g_K": 0.643, "mean_on_site_force_constant_N_per_m": {"Na": 45, "Y": 246, "Si": 760, "O": 276, "F": 86}, "rms_displacement_along_one_axis_at_298_K_Å": {"Na": 0.126, "Y": 0.067, "Si": 0.065, "O": 0.09, "F": 0.102}, "rms_displacement_along_one_axis_at_0_K_Å": {"Na": 0.07, "Y": 0.035, "Si": 0.04, "O": 0.058, "F": 0.063}, "rms_displacement_by_axis_at_298_K_Å": {"Na": {"c": 0.157, "perpendicular to c": 0.107}, "Y": {"c": 0.07, "perpendicular to c": 0.065}, "Si": {"c": 0.061, "perpendicular to c": 0.067}, "O": {"c": 0.091, "perpendicular to c": 0.089}, "F": {"c": 0.119, "perpendicular to c": 0.093}}}, "structure": {"cell": {"a": 11.556, "c": 5.401}, "sites": [["Na", "2a", 0, 0, 0], ["Na", "8g", 0.0891, 0.3946, 0.489], ["Y", "8g", 0.1154, 0.8177, 0.476], ["Si", "8g", 0.1037, 0.2471, 0.9887], ["O", "8g", 0.0338, 0.2076, 0.741], ["O", "8g", 0.0486, 0.1853, 0.2316], ["O", "8g", 0.1093, 0.3873, 0.0183], ["O", "8g", 0.2036, 0.7638, 0.0667], ["F", "2b", 0, 0, 0.5]], "relaxed_in": "r²SCAN", "starting_structure": "a calculated one from the Materials Project"}, "ground_state": {"method": "r²SCAN", "program": "dft", "energy_above_hull_meV_per_atom": 3, "magnetic_order": "none"}, "notes_on_the_results": {"notes": ["The zone's boundary is listed only where a wave doubles the cell. The softest mode there has 50% of its kinetic energy on Y, 28% on O and 11% on Si, and moves the atoms mostly along c. Na moves furthest."]}, "run_times": {"this_property": ["r²SCAN single point, 47 runs (30 atoms, 24 k-points): 21 to 25 s each on 4 vCPUs (AMD EPYC), summing to 18 min.", "r²SCAN single point, 159 runs (60 atoms, 12 k-points): 10 to 22 s each on 16 vCPUs, summing to 39 min.", "r²SCAN DFPT permittivity and Born charges with their ground state (30 atoms, 24 k-points, further k-points of its own for the field's response): 19 s on 16 vCPUs (AMD EPYC).", "phonopy, phonon spectrum and thermal properties from given force constants (30 atoms): 15 s on 4 vCPUs (AMD EPYC).", "phonopy, phonon density of states from given force constants (30 atoms): 5 s on 4 vCPUs (AMD EPYC).", "phonopy, phonon dispersion from given force constants (30 atoms): 1 s on 4 vCPUs (AMD EPYC).", "Together these used 12 vCPU-hours."]}}